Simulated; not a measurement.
{"formula": "ScMgCuAg", "space_group": "F-43m", "property": "orbital make-up of the electronic states", "method": {"name": "r²SCAN, with Löwdin's projections of the states", "program": "our DFT code", "known_error": "In our tests on 61 crystals, our DFT code and VASP agreed within 0.05 eV on a centre and 1 point on a share nine times in ten, but another choice of orbitals often changes a share by 10 to 60% of itself, and typically moves a centre by 0.1 eV, or by 0.3 for an early metal's d and 0.7 for a metal's p."}, "notes": ["Our DFT code projects the states on free atoms' orbitals, made orthogonal by Löwdin's method, and our own script averages over energy, so counts and shares are approximate.", "A shell's centre is the mean energy of the middle 80% of its filled states, over all its element's atoms, and its marks are the means around their 10% and 90% points. Its count includes its share of the bonds, so a formally empty shell has one too.", "Energies are from the Fermi level, and states are counted down to −12 eV, or −17 for Sc 3d. A shell may have gaps between its marks, so its centre is a mean and needn't be a level. Weight in a distant band can pull a mark far out, and the centre too.", "Densities of states are of both spins, and are converged to about 5%, except beside narrow peaks and in dips. Those at the Fermi level are averaged over about 0.1 eV, so beside a steep edge they take in its tail.", "The rest of the states lies in shells that aren't named, such as most elements' outer s, or in no orbital, as between the atoms. Most metals' empty p shells aren't projected on, so their neighbours' counts and shares take in part of that weight.", "The d shell of Sc is wide enough to take in part of the neighbours' states, so its weight in the filled states and at the Fermi level can be too high."], "structure": {"cell": {"a": 6.543}, "sites": [["Sc", "4a", 0, 0, 0], ["Mg", "4b", 0.5, 0.5, 0.5], ["Cu", "4c", 0.25, 0.25, 0.25], ["Ag", "4d", 0.75, 0.75, 0.75]], "relaxed_in": "r²SCAN", "starting_structure": "a calculated one from the Open Quantum Materials Database"}, "values": {"filled_shells": {"Sc 3d": {"electrons_per_atom": 2.1, "centre_eV": -1.71, "lower_mark_eV": -5.0, "upper_mark_eV": -0.2}, "Cu 3d": {"electrons_per_atom": 9.8, "centre_eV": -3.02, "lower_mark_eV": -3.4, "upper_mark_eV": -2.6}, "Ag 4d": {"electrons_per_atom": 9.8, "centre_eV": -5.5, "lower_mark_eV": -5.9, "upper_mark_eV": -4.9}}, "states_at_the_fermi_level_per_eV_per_atom": 0.59, "mean_states_per_eV_per_atom_in_ranges_from_the_fermi_level": {"−1.5 to 0 eV": 0.47, "−0.3 to 0 eV": 0.61, "0 to 0.3 eV": 0.63, "0 to 1.5 eV": 0.45}, "shares_at_the_fermi_level_percent": {"Sc 3d": 55, "Cu 3d": 4, "Ag 4d": 2, "the rest": 38}, "states_at_the_fermi_level_per_eV_per_atom_of_its_element": {"Sc 3d": 1.31, "Cu 3d": 0.1, "Ag 4d": 0.056}}, "ground_state": {"method": "r²SCAN", "program": "our DFT code", "energy_above_hull_meV_per_atom": 32, "magnetic_order": "none"}, "notes_on_the_results": {"notes": ["Within 1.5 eV of the Fermi level the density of states, per eV and atom and averaged over about 0.1 eV, is highest (0.66) at +0.25 eV. Within 1.5 eV of the Fermi level it is lowest (0.28) at +0.80 eV."]}, "run_times": {"this_property": ["Our DFT code, r²SCAN single point with density of states (4 atoms, 10×10×10 k-mesh, 17×17×17 k-mesh for the density of states): 18 s on 4 vCPUs (AMD EPYC)."]}}